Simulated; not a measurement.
{"formula": "C18H18FNO", "space_group": "P-1", "property": "effective masses", "method": {"name": "r²SCAN+rVV10 without spin–orbit coupling or phonons, as the bare bands' conductivity masses, averaged over each edge's carriers at 300 K", "program": "The DFT code and BoltzTraP2 26.3.1"}, "notes": ["A carrier's mass is the harmonic mean over directions.", "The distance to the next band is the least at one k-point, among the states within 0.1 eV of the edge.", "A density-of-states mass gives the effective density of states at 300 K, and can lie under the conductivity mass where a band isn't parabolic.", "Values are capped at 50 mₑ. A heavier mass is only rough, and the interpolation's noise can make it far too light.", "Coordinates of k are in the reciprocal axes of the conventional cell.", "The remaining notes are on the crystal's structure and ground state.", "In a crystal of molecules, the gap in r²SCAN+rVV10 was typically 35 to 45% narrower than by G₀W₀ in our tests."], "structure": {"cell": {"a": 8.147, "b": 9.438, "c": 9.668, "alpha": 67.29, "beta": 80.05, "gamma": 79.12}, "sites": [["C", "2i", 0.0034, 0.0825, 0.1397], ["C", "2i", 0.0692, 0.2091, 0.0267], ["C", "2i", 0.1117, 0.9631, 0.2333], ["C", "2i", 0.1186, 0.1916, 0.6501], ["C", "2i", 0.1396, 0.326, 0.3645], ["C", "2i", 0.1755, 0.3153, 0.5045], ["C", "2i", 0.182, 0.9303, 0.845], ["C", "2i", 0.2009, 0.4385, 0.2325], ["C", "2i", 0.2408, 0.039, 0.6865], ["C", "2i", 0.24, 0.2147, 0.0065], ["C", "2i", 0.2557, 0.96, 0.573], ["C", "2i", 0.2734, 0.4192, 0.5097], ["C", "2i", 0.2847, 0.9731, 0.2085], ["C", "2i", 0.293, 0.7047, 0.7858], ["C", "2i", 0.3007, 0.5403, 0.238], ["C", "2i", 0.3375, 0.5291, 0.3775], ["C", "2i", 0.3501, 0.099, 0.0956], ["C", "2i", 0.3619, 0.8014, 0.6282], ["H", "2i", -0.0139, 0.3013, 0.9544], ["H", "2i", 0.0641, 0.2456, 0.3589], ["H", "2i", 0.118, 0.2344, 0.7412], ["H", "2i", 0.1327, 0.7431, 0.3848], ["H", "2i", 0.1303, 0.946, 0.5577], ["H", "2i", 0.1724, 0.4453, 0.1244], ["H", "2i", 0.168, 0.677, 0.7851], ["H", "2i", 0.2008, 0.9777, 0.9273], ["H", "2i", 0.2985, 0.4134, 0.6186], ["H", "2i", 0.31, 0.0329, 0.4626], ["H", "2i", 0.3477, 0.6275, 0.1347], ["H", "2i", 0.3649, 0.066, 0.6897], ["H", "2i", 0.3685, 0.881, 0.2804], ["H", "2i", 0.3635, 0.7393, 0.5528], ["H", "2i", 0.375, 0.5963, 0.8323], ["H", "2i", 0.4167, 0.6066, 0.3833], ["H", "2i", 0.4829, 0.1095, 0.0778], ["H", "2i", 0.4926, 0.8134, 0.6298], ["O", "2i", 0.2833, 0.783, 0.8879], ["N", "2i", 0.0486, 0.8404, 0.3524], ["F", "2i", 0.3027, 0.3382, 0.8942]], "relaxed_in": "r²SCAN+rVV10", "starting_structure": "a measured one from the Crystallography Open Database"}, "values": {"electron_mass_mₑ": 4.5, "electron_masses_by_direction_mₑ": {"at 9° from [01−1]": 2.6, "at 10° from [011]": 4.2, "at 5° from the normal to the bc plane": 18}, "electron_density_of_states_mass_mₑ": 4.4, "effective_density_of_conduction_states_at_300_K_per_cm3": 2.3e+20, "conduction_bottom_at": "zone-boundary point k = (0, 0, 0.5)", "distance_to_the_next_conduction_band_eV": 0.04, "hole_mass_mₑ": "over 50", "hole_masses_by_direction_mₑ": {"at 2° from c": 29, "at 8° from the normal to the bc plane": "over 50", "normal to the ac plane": "over 50"}, "hole_density_of_states_mass_mₑ": 15, "effective_density_of_valence_states_at_300_K_per_cm3": 1.5e+21, "valence_top_at": "Γ", "distance_to_the_next_valence_band_eV": 0.09}, "ground_state": {"method": "r²SCAN+rVV10", "program": "dft", "energy_above_hull_meV_per_atom": 190, "magnetic_order": "none"}, "notes_on_the_results": {"notes": ["Holes, whose edge lies at Γ: 29.3 mₑ at 2° from c, 130 at 8° from the normal to the bc plane and 1400 normal to the ac plane, with a harmonic mean of 71. Their density-of-states mass, with all bands and valleys, is 15.0 mₑ. At the edge's own wavevector, the next band lies 0.16 eV lower. Among the states within 0.1 eV of the edge, that vertical distance falls to about 0.09 eV.", "The remaining notes are on the crystal's structure and ground state.", "Its volume ends 7% smaller than in the measured structure from which it began. The calculation leaves out thermal and zero-point expansion."], "on_the_method": {"known_error": "We have no test on crystals of molecules or on bands as narrow as its electrons' and holes', whose masses depend strongly on the functional, and whose real carriers often hop as small polarons."}}, "run_times": {"this_property": ["r²SCAN+rVV10 single point with band energies, 5 runs (78 atoms, 18 k-points): from 16 s (bands at 7 k-points) to 2.0 min (bands at 320 k-points) on 16 vCPUs, summing to 6.2 min.", "BoltzTraP2, band interpolation and Boltzmann transport (78 atoms, 8 bands, 305 irreducible k-points): 6 s on 4 vCPUs (AMD EPYC).", "Together these used 99 vCPU-minutes."]}}